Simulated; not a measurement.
{"formula": "Ti2NiRh5", "space_group": "Pbam", "property": "orbital make-up of the electronic states", "method": {"name": "r²SCAN, with Löwdin's projections of the states", "program": "our DFT code", "known_error": "In our tests on 61 crystals, our DFT code and VASP agreed within 0.05 eV on a centre and 1 point on a share nine times in ten, but another choice of orbitals often changes a share by 10 to 60% of itself, and typically moves a centre by 0.1 eV, or by 0.3 for an early metal's d and 0.7 for a metal's p."}, "notes": ["Our DFT code projects the states on free atoms' orbitals, made orthogonal by Löwdin's method, and our own script averages over energy, so counts and shares are approximate.", "A shell's centre is the mean energy of the middle 80% of its filled states, over all its element's atoms, and its marks are the means around their 10% and 90% points. Its count includes its share of the bonds, so a formally empty shell has one too.", "Energies are from the Fermi level, and states are counted down to −12 eV, or −17 for Ti 3d. A shell may have gaps between its marks, so its centre is a mean and needn't be a level. Weight in a distant band can pull a mark far out, and the centre too.", "Densities of states are of both spins, and are converged to about 5%, except beside narrow peaks and in dips. Those at the Fermi level are averaged over about 0.1 eV, so beside a steep edge they take in its tail.", "The rest of the states lies in shells that aren't named, such as most elements' outer s, or in no orbital, as between the atoms. Most metals' empty p shells aren't projected on, so their neighbours' counts and shares take in part of that weight."], "values": {"filled_shells": {"Ti 3d": {"electrons_per_atom": 2.8, "centre_eV": -2.46, "lower_mark_eV": -4.9, "upper_mark_eV": -0.4}, "Ni 3d": {"electrons_per_atom": 8.8, "centre_eV": -1.87, "lower_mark_eV": -3.7, "upper_mark_eV": -0.7}, "Rh 4d": {"electrons_per_atom": 8.2, "centre_eV": -2.92, "lower_mark_eV": -4.9, "upper_mark_eV": -0.8}}, "states_at_the_fermi_level_per_eV_per_atom": 0.69, "mean_states_per_eV_per_atom_in_ranges_from_the_fermi_level": {"−1.5 to 0 eV": 1.32, "−0.3 to 0 eV": 0.89, "0 to 0.3 eV": 0.71, "0 to 1.5 eV": 0.5}, "shares_at_the_fermi_level_percent": {"Rh 4d": 52, "Ti 3d": 20, "Ni 3d": 13, "the rest": 16}, "states_at_the_fermi_level_per_eV_per_atom_of_its_element": {"Ti 3d": 0.54, "Ni 3d": 0.7, "Rh 4d": 0.57}}, "structure": {"cell": {"a": 5.335, "b": 10.645, "c": 3.818}, "sites": [["Ti", "4g", 0.2383, 0.3738, 0], ["Ni", "2b", 0, 0, 0.5], ["Rh", "2d", 0, 0.5, 0.5], ["Rh", "4g", 0.2313, 0.1204, 0], ["Rh", "4h", 0.0177, 0.752, 0.5]], "relaxed_in": "r²SCAN", "starting_structure": "a calculated one from the Alexandria database"}, "ground_state": {"method": "r²SCAN", "program": "our DFT code", "energy_above_hull_meV_per_atom": 3, "magnetic_order": "none"}, "notes_on_the_results": {"notes": ["Within 1.5 eV of the Fermi level the density of states, per eV and atom and averaged over about 0.1 eV, is highest (2.16) at −1.20 eV. Within 1.5 eV of the Fermi level it is lowest (0.12) at +1.15 eV."]}, "run_times": {"this_property": ["Our DFT code, r²SCAN single point with density of states (16 atoms, 252 k-points, 1,428-point k-mesh for the density of states): 87 s on 16 vCPUs (Intel Xeon)."]}}